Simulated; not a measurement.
{"series": "Ti in place of Ru at the interfaces of RuAl (CsCl type)", "what_changes": "the other material or the faces that meet", "about": "These values are gathered from the members' own records, and the series may have further members that aren't given here. A pair of members is compared in the methods that have both. The methods disagree on it if two put it in opposite orders, each by more than any stated margin, and it's otherwise too close to tell if one is within that margin. Signs are counted likewise. A percentage is null where the mean size is within the margin. Agreement between methods doesn't show that they're right.", "quantities": [{"quantity": "segregation energy, in eV: the guest's lowest form at the interface less its lowest in the bulk, so negative where it's bound", "methods_and_checks": ["r²SCAN relaxations, from a learned potential's search, with the other methods as single points on those structures, scaled to their own lattices. They're at 0 K, with one guest in a small periodic cell. A guest is kept to its named sort of site, in the bulk too, though it may prefer another. In our tests on 6 cases at interfaces, twice the area moved the lowest segregation energy by 0.04 eV on average (8% of the mean size, and at most 0.11 eV), and the change in the work of separation by 0.07 eV on average (8% of the mean size, and at most 0.18 eV). Harder searches on other potentials found a form over 0.05 eV lower, in the bulk or at the interface, in none of 20 random cases, and on the faces in 4 of 20. None of those tests had a compound wire or SiO2. Too few measurements could be compared to pass or fail our segregation energies at interfaces. Against the only one, a loosely measured enthalpy at Al's interface with Al₂O₃, r²SCAN bound the guest too weakly, by 57% of the measured size."], "members": [{"member": "coincidence interface of RuAl(110) with N-terminated TiN(111)", "r²SCAN": -2.5, "PBEsol": -2.72, "RPBE": -2.45}, {"member": "coincidence interface of RuAl(110) with Si-terminated 3C-SiC(111)", "note": "In r²SCAN, at the interface, the cell without the guest is magnetic, which may be an artefact.", "r²SCAN": -0.39, "PBEsol": -0.56, "RPBE": -0.46}, {"member": "coincidence interface of RuAl(110) with Ti-terminated TiN(111)", "r²SCAN": 0.04, "PBEsol": -0.05, "RPBE": -0.01}, {"member": "coincidence interface of RuAl(110) with Ta-terminated WC-type TaN(0001)", "r²SCAN": 0.08, "PBEsol": -0.01, "RPBE": 0.03}, {"member": "metastable form of the coincidence interface of RuAl(110) with O-terminated α-quartz SiO2(0001)", "note": "The clean interface is only metastable. In r²SCAN and RPBE, at the interface, the cell without the guest is magnetic, which may be an artefact. The clean interface already has Ru on sites of the crystal's Al (0.5 to 2.6 Å from the plane). Sites here are named by their atoms in the clean cell. So a guest or vacancy in such an atom's place is really on the other sublattice, and its binding includes that antisite's removal, while the other element in its place restores the crystal's order.", "r²SCAN": -3.6, "PBEsol": -3.6, "RPBE": -3.43}, {"member": "coincidence interface of RuAl(110) with O-terminated α-quartz SiO2(0001)", "note": "In r²SCAN, at the interface, the final single point has forces of up to 0.25 eV/Å, so the form may lie somewhat lower. In r²SCAN and RPBE, at the interface, the cell without the guest is magnetic, which may be an artefact. The clean interface already has Ru on sites of the crystal's Al (2.4 to 2.6 Å from the plane). Sites here are named by their atoms in the clean cell. So a guest or vacancy in such an atom's place is really on the other sublattice, and its binding includes that antisite's removal, while the other element in its place restores the crystal's order.", "r²SCAN": -2.35, "PBEsol": -2.26, "RPBE": -2.13}], "agreement": {"margin": 0.05, "all methods": {"on_each_member's_sign": {"agree": 4, "disagree": 0, "too_close_to_tell": 2}, "on_each_pair's_order": {"agree": 14, "disagree": 0, "too_close_to_tell": 1}}, "PBEsol against r²SCAN": {"on_each_member's_sign": {"agree": 4, "disagree": 0, "too_close_to_tell": 2}, "on_each_pair's_order": {"agree": 14, "disagree": 0, "too_close_to_tell": 1}, "mean_difference": -0.08, "mean_absolute_difference_as_percent_of_the_mean_size": 7.4, "mean_absolute_difference_in_changes_between_members_as_percent_of_their_mean_size": 7.4}, "RPBE against r²SCAN": {"on_each_member's_sign": {"agree": 4, "disagree": 0, "too_close_to_tell": 2}, "on_each_pair's_order": {"agree": 14, "disagree": 0, "too_close_to_tell": 1}, "mean_difference": 0.045, "mean_absolute_difference_as_percent_of_the_mean_size": 6.8, "mean_absolute_difference_in_changes_between_members_as_percent_of_their_mean_size": 7.9}}}, {"quantity": "change in the ideal work of separation, in eV for each guest, when the interface is parted into two free faces, with the guest on the face of the wire", "methods_and_checks": ["r²SCAN relaxations, from a learned potential's search, with the other methods as single points on those structures, scaled to their own lattices. They're at 0 K, with one guest in a small periodic cell. A guest is kept to its named sort of site, in the bulk too, though it may prefer another. In our tests on 6 cases at interfaces, twice the area moved the lowest segregation energy by 0.04 eV on average (8% of the mean size, and at most 0.11 eV), and the change in the work of separation by 0.07 eV on average (8% of the mean size, and at most 0.18 eV). Harder searches on other potentials found a form over 0.05 eV lower, in the bulk or at the interface, in none of 20 random cases, and on the faces in 4 of 20. None of those tests had a compound wire or SiO2. This sort missed its lab check, of the sign of a guest's effect on adhesion. With the guest in the lowest form that counted on either face, r²SCAN (in some cases r²SCAN+rVV10) had the right sign in 12 of 13 cases where it lowers a measured adhesion, and in 6 of 11 where it raises one (3 of 11 before we found values on oxides' faces unsound, and stopped counting them). With the guest kept on the wire's face those were 9 of 13 and 9 of 11. Most of the measurements are loose, and a bare face can be far more reactive than a real one."], "members": [{"member": "coincidence interface of RuAl(110) with N-terminated TiN(111)", "note": "In r²SCAN, on the faces, the cell without the guest is magnetic, which may be an artefact.", "r²SCAN": 1.6, "PBEsol": 1.74, "RPBE": 1.59}, {"member": "coincidence interface of RuAl(110) with Si-terminated 3C-SiC(111)", "note": "In r²SCAN, at the interface, the cell without the guest is magnetic, which may be an artefact. In r²SCAN, PBEsol and RPBE, on the faces, the cell without the guest is magnetic, and the guest can change its moments. ", "r²SCAN": -0.51, "PBEsol": -0.43, "RPBE": -0.38}, {"member": "coincidence interface of RuAl(110) with Ti-terminated TiN(111)", "note": "In r²SCAN, PBEsol and RPBE, on the faces, the cell without the guest is magnetic, and the guest can change its moments. The clean RuAl parts more easily within itself, so this isn't where the joint would break, and its own atoms may also gain by staying on the other face.", "r²SCAN": -0.94, "PBEsol": -0.91, "RPBE": -0.83}, {"member": "coincidence interface of RuAl(110) with Ta-terminated WC-type TaN(0001)", "note": "In r²SCAN, on the faces, the program questioned a state or an energy (lower_state_not_reached). In r²SCAN, on the faces, the cell without the guest is magnetic, which may be an artefact. The clean RuAl parts more easily within itself, so this isn't where the joint would break, and its own atoms may also gain by staying on the other face.", "r²SCAN": -0.99, "PBEsol": -0.97, "RPBE": -0.88}, {"member": "metastable form of the coincidence interface of RuAl(110) with O-terminated α-quartz SiO2(0001)", "note": "The clean interface is only metastable. In r²SCAN and RPBE, at the interface, the cell without the guest is magnetic, which may be an artefact. In r²SCAN, PBEsol and RPBE, on the faces, the cell without the guest is magnetic, and the guest can change its moments. The clean RuAl parts more easily within itself, so this isn't where the joint would break, and its own atoms may also gain by staying on the other face. So its faces are metastable, and the value of a guest that disturbs them is unsure by up to about 2.1 eV. The bare oxygen-rich face is far more reactive than a real one, and the lowest way of pairing its oxygens wasn't searched for. The clean interface already has Ru on sites of the crystal's Al (0.5 to 2.6 Å from the plane). Sites here are named by their atoms in the clean cell. So a guest or vacancy in such an atom's place is really on the other sublattice, and its binding includes that antisite's removal, while the other element in its place restores the crystal's order.", "r²SCAN": 1.31, "PBEsol": 1.07, "RPBE": 1.2}, {"member": "coincidence interface of RuAl(110) with O-terminated α-quartz SiO2(0001)", "note": "In r²SCAN, at the interface, the final single point has forces of up to 0.25 eV/Å, so the form may lie somewhat lower. In r²SCAN and RPBE, at the interface, the cell without the guest is magnetic, which may be an artefact. In r²SCAN and RPBE, on the faces, the cell without the guest is magnetic, which may be an artefact. The clean RuAl parts more easily within itself, so this isn't where the joint would break, and its own atoms may also gain by staying on the other face. So its faces are metastable, and the value of a guest that disturbs them is unsure by up to about 1.3 eV. The bare oxygen-rich face is far more reactive than a real one, and the lowest way of pairing its oxygens wasn't searched for. The clean interface already has Ru on sites of the crystal's Al (2.4 to 2.6 Å from the plane). Sites here are named by their atoms in the clean cell. So a guest or vacancy in such an atom's place is really on the other sublattice, and its binding includes that antisite's removal, while the other element in its place restores the crystal's order.", "r²SCAN": 0.14, "PBEsol": 0.25, "RPBE": 0.2}], "agreement": {"margin": 0.05, "all methods": {"on_each_member's_sign": {"agree": 6, "disagree": 0}, "on_each_pair's_order": {"agree": 14, "disagree": 0, "too_close_to_tell": 1}}, "PBEsol against r²SCAN": {"on_each_member's_sign": {"agree": 6, "disagree": 0}, "on_each_pair's_order": {"agree": 14, "disagree": 0, "too_close_to_tell": 1}, "mean_difference": 0.0233, "mean_absolute_difference_as_percent_of_the_mean_size": 11.3, "mean_absolute_difference_in_changes_between_members_as_percent_of_their_mean_size": 10.9}, "RPBE against r²SCAN": {"on_each_member's_sign": {"agree": 6, "disagree": 0}, "on_each_pair's_order": {"agree": 14, "disagree": 0, "too_close_to_tell": 1}, "mean_difference": 0.0483, "mean_absolute_difference_as_percent_of_the_mean_size": 9.7, "mean_absolute_difference_in_changes_between_members_as_percent_of_their_mean_size": 7.9}}}, {"quantity": "change in the ideal work of separation, in eV for each guest, when the interface is parted into two free faces, with the guest on the face of the other material", "methods_and_checks": ["r²SCAN relaxations, from a learned potential's search, with the other methods as single points on those structures, scaled to their own lattices. They're at 0 K, with one guest in a small periodic cell. A guest is kept to its named sort of site, in the bulk too, though it may prefer another. In our tests on 6 cases at interfaces, twice the area moved the lowest segregation energy by 0.04 eV on average (8% of the mean size, and at most 0.11 eV), and the change in the work of separation by 0.07 eV on average (8% of the mean size, and at most 0.18 eV). Harder searches on other potentials found a form over 0.05 eV lower, in the bulk or at the interface, in none of 20 random cases, and on the faces in 4 of 20. None of those tests had a compound wire or SiO2. This sort missed its lab check, of the sign of a guest's effect on adhesion. With the guest in the lowest form that counted on either face, r²SCAN (in some cases r²SCAN+rVV10) had the right sign in 12 of 13 cases where it lowers a measured adhesion, and in 6 of 11 where it raises one (3 of 11 before we found values on oxides' faces unsound, and stopped counting them). With the guest kept on the wire's face those were 9 of 13 and 9 of 11. Most of the measurements are loose, and a bare face can be far more reactive than a real one."], "members": [{"member": "coincidence interface of RuAl(110) with N-terminated TiN(111)", "note": "In r²SCAN, on the faces, the cell without the guest is magnetic, which may be an artefact.", "r²SCAN": -0.89, "PBEsol": -1.41, "RPBE": -0.7}, {"member": "coincidence interface of RuAl(110) with Si-terminated 3C-SiC(111)", "note": "In r²SCAN, at the interface, the cell without the guest is magnetic, which may be an artefact. In r²SCAN, PBEsol and RPBE, on the faces, the cell without the guest is magnetic, and the guest can change its moments. ", "r²SCAN": 0.8, "PBEsol": 0.67, "RPBE": 0.66}], "agreement": {"margin": 0.05, "all methods": {"on_each_member's_sign": {"agree": 2, "disagree": 0}, "on_each_pair's_order": {"agree": 1, "disagree": 0}}, "PBEsol against r²SCAN": {"on_each_member's_sign": {"agree": 2, "disagree": 0}, "on_each_pair's_order": {"agree": 1, "disagree": 0}, "mean_difference": -0.325, "mean_absolute_difference_as_percent_of_the_mean_size": 38.5, "mean_absolute_difference_in_changes_between_members_as_percent_of_their_mean_size": 23.1}, "RPBE against r²SCAN": {"on_each_member's_sign": {"agree": 2, "disagree": 0}, "on_each_pair's_order": {"agree": 1, "disagree": 0}, "mean_difference": 0.025, "mean_absolute_difference_as_percent_of_the_mean_size": 19.5, "mean_absolute_difference_in_changes_between_members_as_percent_of_their_mean_size": 19.5}}}]}